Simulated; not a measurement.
{"formula": "Zr2Be2Al", "space_group": "P4/mbm", "property": "orbital make-up of the electronic states", "method": {"name": "r²SCAN, with Löwdin's projections of the states", "program": "our DFT code", "known_error": "In our tests on 61 crystals, our DFT code and VASP agreed within 0.05 eV on a centre and 1 point on a share nine times in ten, but another choice of orbitals often changes a share by 10 to 60% of itself, and typically moves a centre by 0.1 eV, or by 0.3 for an early metal's d and 0.7 for a metal's p."}, "notes": ["Our DFT code projects the states on free atoms' orbitals, made orthogonal by Löwdin's method, and our own script averages over energy, so counts and shares are approximate.", "A shell's centre is the mean energy of the middle 80% of its filled states, over all its element's atoms, and its marks are the means around their 10% and 90% points. Its count includes its share of the bonds, so a formally empty shell has one too.", "Energies are from the Fermi level, and states are counted down to −17 eV. A shell may have gaps between its marks, so its centre is a mean and needn't be a level. Weight in a distant band can pull a mark far out, and the centre too.", "Densities of states are of both spins, and are converged to about 5%, except beside narrow peaks and in dips. Those at the Fermi level are averaged over about 0.1 eV, so beside a steep edge they take in its tail.", "The rest of the states lies in shells that aren't named, such as most elements' outer s, or in no orbital, as between the atoms. Most metals' empty p shells aren't projected on, so their neighbours' counts and shares take in part of that weight."], "structure": {"cell": {"a": 6.378, "c": 3.892}, "sites": [["Zr", "4g", 0.1705, 0.6705, 0], ["Be", "4h", 0.3781, 0.8781, 0.5], ["Al", "2b", 0, 0, 0.5]], "relaxed_in": "r²SCAN", "starting_structure": "a calculated one from the Alexandria database"}, "values": {"filled_shells": {"Zr 4d": {"electrons_per_atom": 2.9, "centre_eV": -1.77, "lower_mark_eV": -4.4, "upper_mark_eV": -0.5}, "Al 3p": {"electrons_per_atom": 2.2, "centre_eV": -2.58, "lower_mark_eV": -5.2, "upper_mark_eV": -0.9}}, "states_at_the_fermi_level_per_eV_per_atom": 0.53, "mean_states_per_eV_per_atom_in_ranges_from_the_fermi_level": {"−1.5 to 0 eV": 0.72, "−0.3 to 0 eV": 0.41, "0 to 0.3 eV": 0.61, "0 to 1.5 eV": 0.52}, "shares_at_the_fermi_level_percent": {"Zr 4d": 61, "Al 3p": 5, "the rest": 34}, "states_at_the_fermi_level_per_eV_per_atom_of_its_element": {"Zr 4d": 0.8, "Al 3p": 0.13}}, "ground_state": {"method": "r²SCAN", "program": "our DFT code", "energy_above_hull_meV_per_atom": 0, "magnetic_order": "none"}, "notes_on_the_results": {"notes": ["Within 1.5 eV of the Fermi level the density of states, per eV and atom and averaged over about 0.1 eV, is highest (1.08) at −0.90 eV. It stays above half of that from −2.03 to −0.63 eV, which reaches beyond those 1.5 eV. Within 1.5 eV of the Fermi level it is lowest (0.35) at +0.65 eV."]}, "run_times": {"this_property": ["Our DFT code, r²SCAN single point with density of states (10 atoms, 324 k-points, 2,057-point k-mesh for the density of states): 12 s on 16 vCPUs (Intel Xeon)."]}}